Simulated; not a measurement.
{"series": "Sc(Me-amd)(Cp)* → Sc(Me-amd)* + (Cp)* (Me-amd is N,N'-dimethylacetamidinate, C4H9N2) (Cp is cyclopentadienyl, C5H5), on the clean faces of conductors", "what_changes": "the face", "about": "These values are gathered from the members' own records, and the series may have further members that aren't given here. A pair of members is compared in the methods that have both. The methods disagree on it if two put it in opposite orders, each by more than any stated margin, and it's otherwise too close to tell if one is within that margin. Signs are counted likewise. A percentage is null where the mean size is within the margin. Agreement between methods doesn't show that they're right.", "quantities": [{"quantity": "the reaction's energy, in eV", "methods_and_checks": ["Plane-wave PAW DFT. rev-vdW-DF2 made the structures and vibrations, from starts that learned potentials proposed, and r²SCAN+rVV10, optB88-vdW and RPBE are single points on those structures. optB88-vdW is close kin to rev-vdW-DF2, so their agreement shows little, and RPBE has no dispersion, so it binds large fragments too weakly. A star marks what is adsorbed. Each fragment is alone in its cell on a clean face, where a film that grows is crowded and rough. Energies are electronic, with no zero-point energy unless they say so. Against 9 binding energies of H, O and small molecules on Ru, Rh and Ir, derived from measurements, the mean absolute error was 0.33 eV (29% of the mean size) in rev-vdW-DF2, 0.49 (43%) in r²SCAN+rVV10, 0.33 (29%) in optB88-vdW and 0.29 (25%) in RPBE. In rev-vdW-DF2, all of them were too strong. RPBE's error is mostly that of NH₃ and two alkanes, which it binds too weakly or not at all. In rev-vdW-DF2, 7 differences between them of over 0.2 eV (0.61 on average) were 25% off, and 100% had the right sign. So rev-vdW-DF2 missed our pass mark (0.2 eV and 25%, with differences under 50% off and 85% right in sign). Trends between faces are barely tested. No measured case had a halogen, a precursor or a large ligand, or was on Mo or a compound. In all 26 whole reactions that were checked against tabulated enthalpies (of metal halides, carbonyls and RuO₄), all four methods put the way from the gaseous precursor to the film too far uphill, by a mean 1.6 to 1.9 eV a molecule (47% to 57% of the mean size). Their spread doesn't show this error, and how it's shared among the steps is unknown."], "members": [{"member": "Al₃Sc(111)", "rev-vdW-DF2": 0.8, "r²SCAN+rVV10": 0.85, "optB88-vdW": 0.89, "RPBE": 0.67}, {"member": "ScSi(010)", "rev-vdW-DF2": 1.22, "r²SCAN+rVV10": 1.19, "optB88-vdW": 1.2, "RPBE": 1.04}], "agreement": {"margin": 0.05, "all methods but RPBE": {"on_each_member's_sign": {"agree": 2, "disagree": 0}, "on_each_pair's_order": {"agree": 1, "disagree": 0}}, "all methods": {"on_each_member's_sign": {"agree": 2, "disagree": 0}, "on_each_pair's_order": {"agree": 1, "disagree": 0}}, "r²SCAN+rVV10 against rev-vdW-DF2": {"on_each_member's_sign": {"agree": 2, "disagree": 0}, "on_each_pair's_order": {"agree": 1, "disagree": 0}, "mean_difference": 0.01, "mean_absolute_difference_as_percent_of_the_mean_size": 4.0, "mean_absolute_difference_in_changes_between_members_as_percent_of_their_mean_size": 19.0}, "optB88-vdW against rev-vdW-DF2": {"on_each_member's_sign": {"agree": 2, "disagree": 0}, "on_each_pair's_order": {"agree": 1, "disagree": 0}, "mean_difference": 0.035, "mean_absolute_difference_as_percent_of_the_mean_size": 5.4, "mean_absolute_difference_in_changes_between_members_as_percent_of_their_mean_size": 26.2}, "RPBE against rev-vdW-DF2": {"on_each_member's_sign": {"agree": 2, "disagree": 0}, "on_each_pair's_order": {"agree": 1, "disagree": 0}, "mean_difference": -0.155, "mean_absolute_difference_as_percent_of_the_mean_size": 15.3, "mean_absolute_difference_in_changes_between_members_as_percent_of_their_mean_size": 11.9}}}, {"quantity": "the barrier, as the rise from the reactants to the highest of them, the top and the products, in eV", "methods_and_checks": ["Plane-wave PAW DFT. rev-vdW-DF2 made the structures and vibrations, from starts that learned potentials proposed, and r²SCAN+rVV10, optB88-vdW and RPBE are single points on those structures. optB88-vdW is close kin to rev-vdW-DF2, so their agreement shows little, and RPBE has no dispersion, so it binds large fragments too weakly. A star marks what is adsorbed. Each fragment is alone in its cell on a clean face, where a film that grows is crowded and rough. Energies are electronic, with no zero-point energy unless they say so. Against 15 barriers of small molecules on Ru, Rh, Ir and NiAl, derived from measurements (three are those of functionals that match molecular beams, one of them RPBE), the mean absolute error was 0.41 eV (46% of the mean size) in rev-vdW-DF2, 0.50 (55%) in r²SCAN+rVV10, 0.35 (39%) in optB88-vdW and 0.16 (18%) in RPBE. On average rev-vdW-DF2 put the 7 from the gas 0.56 eV (77%) too low, the 5 splittings on the surface 0.29 eV (31%) too low and the 3 recombinations 0.28 eV (22%) too high. In rev-vdW-DF2, 29 differences between them of over 0.2 eV (0.87 on average) were 58% off, and 86% had the right sign. So rev-vdW-DF2 missed our pass mark (0.2 eV and 25%, with differences under 50% off and 85% right in sign). RPBE met it. Trends between faces are barely tested. No measured case had a halogen, a precursor or a large ligand, or was on Mo or a silicide. In all 26 whole reactions that were checked against tabulated enthalpies (of metal halides, carbonyls and RuO₄), all four methods put the way from the gaseous precursor to the film too far uphill, by a mean 1.6 to 1.9 eV a molecule (47% to 57% of the mean size). Their spread doesn't show this error, and how it's shared among the steps is unknown."], "members": [{"member": "Al₃Sc(111)", "rev-vdW-DF2": 1.42, "r²SCAN+rVV10": 1.55, "optB88-vdW": 1.5, "RPBE": 1.27}, {"member": "ScSi(010)", "rev-vdW-DF2": 1.71, "r²SCAN+rVV10": 1.7, "optB88-vdW": 1.64, "RPBE": 1.59}], "agreement": {"margin": 0.05, "all methods but RPBE": {"on_each_member's_sign": {"agree": 2, "disagree": 0}, "on_each_pair's_order": {"agree": 1, "disagree": 0}}, "all methods": {"on_each_member's_sign": {"agree": 2, "disagree": 0}, "on_each_pair's_order": {"agree": 1, "disagree": 0}}, "r²SCAN+rVV10 against rev-vdW-DF2": {"on_each_member's_sign": {"agree": 2, "disagree": 0}, "on_each_pair's_order": {"agree": 1, "disagree": 0}, "mean_difference": 0.06, "mean_absolute_difference_as_percent_of_the_mean_size": 4.5, "mean_absolute_difference_in_changes_between_members_as_percent_of_their_mean_size": 48.3}, "optB88-vdW against rev-vdW-DF2": {"on_each_member's_sign": {"agree": 2, "disagree": 0}, "on_each_pair's_order": {"agree": 1, "disagree": 0}, "mean_difference": 0.005, "mean_absolute_difference_as_percent_of_the_mean_size": 4.8, "mean_absolute_difference_in_changes_between_members_as_percent_of_their_mean_size": 51.7}, "RPBE against rev-vdW-DF2": {"on_each_member's_sign": {"agree": 2, "disagree": 0}, "on_each_pair's_order": {"agree": 1, "disagree": 0}, "mean_difference": -0.135, "mean_absolute_difference_as_percent_of_the_mean_size": 8.6, "mean_absolute_difference_in_changes_between_members_as_percent_of_their_mean_size": 10.3}}}]}